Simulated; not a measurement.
{"formula": "SrNi2Al3", "space_group": "Cmcm", "property": "optical response and colour of a metal", "method": {"name": "r²SCAN", "program": "dft", "known_error": "In our tests on 21 metals, its reflectance near 633 nm missed the measured one by 4 percentage points in the median, but by 19 to 28 in copper, TiN and AuAl₂, and in an earlier test by 38 in VN."}, "notes": ["The spectrum is that of independent particles, without local fields or spin–orbit coupling. The free electrons' damping isn't calculated, but taken as 0.1 eV. The transitions between bands are smeared by 0.1 eV, and their lifetimes, which would smooth peaks and dips, are left out.", "A reflectance is a flat surface's at normal incidence, and the colour is that of its mirror reflection in daylight. They and ε are means over polarisations. The film is free-standing and has that mean ε, and the sunlight is AM1.5G. The sphere is far smaller than the wavelength, and a value for a range is a mean over photon energy. The dip is the lowest clear local minimum from 390 to 750 nm, and its place is only rough.", "The lowest plasmon is taken as the first energy at which ε₁ rises through zero with an ε₂ under 2, or under 5 if that zero is sharp. The strongest peak of energy loss can lie far higher. Over 8 eV ε₁ often grazes zero, so the plasmon can be many eV wide, and another zero could have counted. Its energy hasn't been tested against measurement."], "values": {"unscreened_plasma_energy_of_free_electrons_eV": 3.41, "least_unscreened_plasma_energy_over_polarisations_eV": 3.33, "polarisation_of_plasmon_and_onset": "none, as they are those of the mean ε", "lowest_plasmon_eV": 14.21, "interband_onset_eV": null, "reflectance_percent": {"450 nm": 45, "550 nm": 46, "633 nm": 47, "650 nm": 46}, "permittivity_at_633_nm": {"ε1": 1.1, "ε2": 14}, "dip_in_reflectance": {"wavelength_nm": 480, "reflectance_percent": 45}, "interband_ε2": {"0.5 eV": 74, "0.75 eV": 46, "1 eV": 28, "1.25 eV": 19, "1.5 eV": 16, "2 eV": 14, "3 eV": 14, "5 eV": 6.7}, "colour_CIELAB": {"L*": 74, "a*": 1, "b*": 1, "C*": 1}, "sunlight_absorbed_by_an_opaque_piece_percent": 46, "daylight_through_a_10_nm_film_percent": 33, "width_of_hyperbolic_range_eV": 0.0, "absorption_of_a_small_sphere_in_water_um2_per_um3": {"400 to 700 nm": 17, "700 to 1350 nm": 7.5}, "mean_interband_ε2_from_800_to_2500_nm": 33}, "structure": {"cell": {"a": 10.435, "b": 7.737, "c": 5.135}, "sites": [["Sr", "4c", 0, 0.1517, 0.25], ["Ni", "8e", 0.3053, 0, 0], ["Al", "4c", 0, 0.5662, 0.25], ["Al", "8g", 0.2035, 0.7753, 0.25]], "relaxed_in": "r²SCAN", "starting_structure": "a calculated one from the Alexandria database"}, "ground_state": {"method": "r²SCAN", "program": "dft", "energy_above_hull_meV_per_atom": 15, "magnetic_order": "none"}, "notes_on_the_results": {"notes": ["The free electrons' plasma energy is 3.41 eV (3.3 along a, 3.4 along b and 3.5 along c). The mean ε₁ first rises through zero at 1.81 eV, but with an ε₂ of 14 that is too damped to count as a plasmon. The lowest zero that is sharp, or has little loss, is the plasmon at 14.21 eV.", "The mean ε₂ of the transitions between bands is already over 1 at 0.3 eV, the lowest energy that is looked at, so no onset is given. A clear window, in which it stays under 1 just above the plasmon, is looked for only where the plasmon lies under 5 eV.", "At 633 nm, by axis, ε is −0.70 + 15i along a, −2.8 + 16i along b and 6.9 + 10i along c. Depending on the polarisation, it reflects 50% along a, 54% along b and 36% along c, a contrast of 18 points.", "The absorption of a small sphere of it in water has no strong, clear peak between 0.5 and 5 eV, but rises to 75 μm² per μm³ by 5 eV. The sphere's plasmon needs ε₁ near −3.5 and a small ε₂.", "From 1.33 eV to 3.41 eV, ε₁ is negative for one polarisation and positive for another. But to count as hyperbolic it has to be larger in size than ε₂ in both, and no such range is 0.05 eV wide. Within that stretch it comes nearest at 1.68 eV, where ε is −1.9 + 18i along a, −7.3 + 14i along b and 4.8 + 11i along c."]}, "run_times": {"this_property": ["r²SCAN single point with independent-particle optics (12 atoms, 288 k-points, 92 empty bands): 43 min on 4 vCPUs (AMD EPYC)."]}}